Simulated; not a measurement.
{"formula": "BaNd2CoS5", "space_group": "I4/mcm", "property": "band gap and magnetic moments under pressure", "method": {"name": "r²SCAN, from cells of slightly less and more volume with the shape and atoms relaxed, at 0 K", "program": "our DFT code", "known_error": "In our tests of r²SCAN on nine mostly stiff crystals without moments, the gap's dE/d ln V was on average 1.0 eV from the measured one and its dE/dP 7 meV per GPa, though a soft crystal's error per GPa can be many times that, and those tests say nothing of a magnet's slopes; none of those tests used our PAW files with 4f in the core."}, "notes": ["With 4f held in the core, the band edges are those of the other electrons, and the real crystal may have a 4f level between them.", "The remaining notes are on the crystal's structure and ground state.", "Nd is calculated as trivalent, with its 4f electrons held in the core, so their moment and levels are left out. Its PAW file is pslibrary's, regenerated with an added f projector that was set by agreement with VASP.", "r²SCAN can choose the wrong magnetic order, or give one to a crystal that really has none."], "caution": "The crystal's structure or ground state is in some doubt; see the notes after the results.", "structure": {"cell": {"a": 7.869, "c": 13.562}, "sites": [["Ba", "4a", 0, 0, 0.25], ["Nd", "8h", 0.163, 0.663, 0], ["Co", "4b", 0, 0.5, 0.25], ["S", "4c", 0, 0, 0], ["S", "16l", 0.1464, 0.6464, 0.3647]], "relaxed_in": "r²SCAN", "starting_structure": "a measured one from the Crystallography Open Database"}, "values": {"gap_slope_with_pressure_meV_per_GPa": -35.3, "gap_slope_with_log_volume_eV": 2.37, "least_direct_gap_slope_with_log_volume_eV": 1.86, "log_moment_slope_with_log_volume": 0.15, "hydrostatic_bulk_modulus_GPa": 67.1}, "ground_state": {"method": "r²SCAN", "program": "our DFT code", "energy_above_hull_meV_per_atom": 5, "band_gap_eV": 1.08, "magnetic_order_without_4f_moments": "antiferromagnetic"}, "notes_on_the_results": {"notes": ["With 2% less and more volume (steps of 0.02 in ln V), and the shape and atoms relaxed, in the same magnetic order, the pressure changes by +1.39 and −1.29 GPa, which is a bulk modulus of 67.1 GPa. Each 1% of volume changes a by 0.34% and c by 0.32%.", "The r²SCAN gap changes by −49 meV when squeezed and by +46 meV when stretched, so dE/d ln V is 2.37 eV and dE/dP is −35.3 meV per GPa.", "The least direct gap changes by −38 meV when squeezed and by +36 meV when stretched, so its dE/d ln V is 1.86 eV and its dE/dP is −27.7 meV per GPa.", "The integral of the spin density's size, which is 0.33 μB per atom, changes by −0.31% when squeezed and by +0.28% when stretched, so d ln m/d ln V is 0.15.", "The remaining notes are on the crystal's structure and ground state.", "Without a U, the gap in r²SCAN of a compound with moments on an open d shell can be several times too narrow."]}, "run_times": {"this_property": ["Our DFT code, r²SCAN relaxation in a fixed cell, 5 runs (18 atoms, 5×5×5 k-mesh, spin-polarised): from 21 s (1 step) to 48 s (4 steps) on 16 vCPUs (AMD EPYC), summing to 2.9 min.", "Our DFT code, r²SCAN single point with band energies, 3 runs (18 atoms, 5×5×5 k-mesh, bands at 34 k-points, spin-polarised): 28 to 31 s each on 16 vCPUs (AMD EPYC), summing to 88 s.", "Together these used 70 vCPU-minutes."]}}